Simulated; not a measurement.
{"formula": "HgZnS2", "space_group": "R3m", "property": "Bader charges", "method": {"name": "r²SCAN, with Bader's analysis of the density", "program": "our DFT code", "known_error": "In our tests on over 100 crystals, our DFT code's and VASP's mean charges of an element differed by 0.01 e in the median, and by about 0.3 e at most, in perchlorates, where our DFT code's match a calculation with all the electrons."}, "notes": ["Sites are numbered by element in the order of the structure's list, and are given only where an element's atoms differ by 0.05 e or more.", "A Bader charge is not an oxidation state: in a salt it's usually smaller, and in an alloy it also counts how the atoms share the space.", "Our own script averages the atoms' charges, and gives any maximum of the density on a bond between two like atoms of a non-metal or metalloid to those atoms.", "The values leave out spin–orbit coupling."], "caution": "The crystal's structure or ground state is in some doubt; see the notes after the results.", "values": {"mean_charges_e": {"Hg": 0.58, "Zn": 0.98, "S": -0.78}, "charges_of_unlike_sites_e": {"S1": -0.85, "S2": -0.71}, "mean_basin_volumes_Å3": {"Hg": 24.0, "Zn": 13.9, "S": 26.2}}, "structure": {"cell": {"a": 3.974, "c": 19.831}, "sites": [["Hg", "3a", 0, 0, 0], ["Zn", "3a", 0, 0, 0.4956], ["S", "3a", 0, 0, 0.1272], ["S", "3a", 0, 0, 0.6123]], "relaxed_in": "r²SCAN", "starting_structure": "a calculated one from the Materials Project"}, "ground_state": {"method": "r²SCAN", "program": "our DFT code", "energy_above_hull_meV_per_atom": 53, "magnetic_order": "none"}, "notes_on_the_results": {"notes": ["The remaining notes are on the crystal's structure and ground state.", "Another structure of this formula, one built by analogy in space group P-4m2, lies 20 meV per atom below the crystal.", "Without spin–orbit coupling, a narrow gap in r²SCAN of a compound of Sb, Te, Hg or Tl can be too wide as well as too narrow."]}, "run_times": {"this_property": ["Our DFT code, r²SCAN single point with Bader charges (4 atoms, 500 k-points): 8 s on 4 vCPUs (AMD EPYC)."]}}